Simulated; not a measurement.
{"formula": "In2Se3", "space_group": "P-3m1", "property": "core-level shift in X-ray photoemission", "of": {"line": "Se 3d", "reference": "2H-NbSe₂, in space group 194"}, "method": {"name": "r²SCAN without spin–orbit coupling, with a core electron taken out of one atom in a supercell of 45 atoms, and the valence electrons relaxed (ΔSCF). Our own script subtracts the reference crystal's result", "program": "VASP 6.6.1, with our DFT code and pydefect 0.10.1 for a charged supercell's images", "known_error": "In our tests on 31 lines of mostly covalent crystals with a gap and no oxygen or halogen, it missed the measured shifts by 0.3 eV on average, usually too high, and by about 0.9 in diamond, AlN and ZnS, while in ionic oxides most shifts were about 1 eV too high."}, "notes": ["The hole leaves the supercell charged. The screening part includes a correction of +0.22 eV for its periodic images, with the electrons' permittivity of 7.1 to 9.7 that our DFT code gives in r²SCAN.", "Counted from the valence band's top, as the known error's measurements of such crystals are too, a shift tells as much of that top as of the atom's charge. Counted from the Fermi level, as most spectra are, the line would lie higher by up to that top's real distance from the conduction band. The top is r²SCAN's, whose error differs between kinds of state, so a small shift between two crystals with unlike tops may be the functional's.", "The sites of Se are numbered as the structure lists them, and a value without a site is the mean over its atoms.", "A positive shift is a higher binding energy than the reference's. The initial-state part is from the level's depth in the ground state, and the screening part is positive where the hole is screened less well than in the reference. Satellites, vibrations and surfaces are left out.", "The level's depth is from the crystal's own cell, and the screening part from two runs of the supercell with the same settings, with the hole and without. There the hole's atom is a species of its own, and the others may have softer PAW files.", "The reference was calculated at its measured structure.", "The remaining notes are on the crystal's structure and ground state.", "A real form can lie above another if it is made at high pressure or temperature. DFT can also misrank two forms, as r²SCAN puts rutile above anatase, and hcp Co above bcc."], "caution": "The crystal's structure or ground state is in some doubt; see the notes after the results.", "values": {"binding_energy_from_the_valence_band_top_eV": 52.84, "binding_energy_shift_eV": -0.26, "initial_state_part_eV": -0.6, "screening_part_eV": 0.35, "binding_energy_from_the_valence_band_top_by_site_eV": {"Se1": 52.95, "Se2": 52.79}, "binding_energy_shift_by_site_eV": {"Se1": -0.15, "Se2": -0.31}, "initial_state_part_by_site_eV": {"Se1": -0.44, "Se2": -0.68}, "screening_part_by_site_eV": {"Se1": 0.29, "Se2": 0.38}, "counted_from": "the valence band's top", "reference_counted_from": "the Fermi level"}, "structure": {"cell": {"a": 3.955, "c": 9.547}, "sites": [["In", "2d", "1/3", "2/3", 0.1947], ["Se", "1a", 0, 0, 0], ["Se", "2d", "1/3", "2/3", 0.6661]], "relaxed_in": "r²SCAN+rVV10", "starting_structure": "a calculated one from the Materials Project"}, "ground_state": {"method": "r²SCAN+rVV10", "program": "our DFT code", "energy_above_hull_meV_per_atom": 20, "magnetic_order": "none"}, "notes_on_the_results": {"notes": ["The remaining notes are on the crystal's structure and ground state.", "The crystal lies 20 meV per atom above another structure of this formula, one built by analogy with a form of In₂S₃, in space group I4_1/amd.", "In r²SCAN+rVV10, a gap as narrow as this crystal's is often half the real one, or less."]}, "run_times": {"this_property": ["Our DFT code, r²SCAN DFPT permittivity and Born charges with their ground state (5 atoms, 243 k-points, 243-point k-mesh for the density and further k-points of its own for the field's response): 25 s on 16 vCPUs (AMD EPYC).", "pydefect, image-charge correction: 2 s on 4 vCPUs (AMD EPYC).", "Its runs, timed or not, include those on its reference."]}}